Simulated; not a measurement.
{"formula": "Sr2IrCuAl4", "space_group": "Amm2", "property": "Mössbauer parameters", "of": {"nucleus": "193Ir"}, "method": {"name": "r²SCAN", "program": "dft", "known_error": "These runs use's own PAW data, which differ from the ground state's."}, "notes": ["Spin–orbit coupling is left out, which can move the gradients at and beside Ir. In our tests it moved some heavy elements' by next to nothing, and Bi's in Bi₂Se₃ by over half."], "values": {"sites": {"Ir": {"isomer_shift_mm_per_s": 1.04, "quadrupole_splitting_mm_per_s": 3.36, "Vzz_1e21_V_per_m2": 21.8, "asymmetry": 0.11, "Vzz_axis": "along c"}}}, "structure": {"cell": {"a": 7.276, "b": 4.17, "c": 11.504}, "sites": [["Sr", "2a", 0, 0, 0], ["Sr", "2b", 0.5, 0, 0.0938], ["Ir", "2a", 0, 0, 0.2682], ["Cu", "2b", 0.5, 0, 0.8225], ["Al", "4c", 0.1877, 0, 0.7303], ["Al", "4c", 0.3126, 0, 0.3665]], "relaxed_in": "r²SCAN", "starting_structure": "a calculated one from the Open Quantum Materials Database"}, "ground_state": {"method": "r²SCAN", "program": "dft", "energy_above_hull_meV_per_atom": 4, "magnetic_order": "none"}, "notes_on_the_results": {"notes": ["The parameters are for atoms at rest. Velocities are for the γ ray of 73 keV. The splitting has the sign of eQVzz, for the ground level's tabulated quadrupole moment Q of +751 mb (Stone, IAEA, INDC(NDS)-0833, 2021).", "By Löwdin's projections in the DFT code, Ir's d orbitals hold 8.27 electrons, and dxy + dx²−y² − (dxz + dyz)/2 − dz² is −0.12, with z along the axis of Vzz. These counts move charge from anions to cations, so they compare only between sites with like neighbours, and to about 0.03 electron. A positive imbalance makes Vzz more positive, but uneven p orbitals, which aren't counted, often outweigh it.", "The isomer shift is against Ir metal, from the density at the nucleus by a straight line that is fitted to the measured shifts of 7 sites. So few sites make the known error itself unsure, and five of them are complex ions, which we calculated in salts of our own choice."]}, "run_times": {"this_property": ["r²SCAN single point with electric field gradients (8 atoms, 2,240 k-points): 4.5 min on 4 vCPUs (Intel Xeon).", "r²SCAN single point with electric field gradients on a coarser k-mesh as a check (8 atoms, 1,120 k-points): 35 s on 4 vCPUs (Intel Xeon).", "r²SCAN single point (8 atoms, 540 k-points): 31 s on 4 vCPUs (AMD EPYC).", "Together these used 22 vCPU-minutes."]}}